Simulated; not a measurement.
{"formula": "BaPt5", "space_group": "P6/mmm", "property": "Bader charges", "method": {"name": "r²SCAN, with Bader's analysis of the density", "program": "our DFT code", "known_error": "In our tests on over 100 crystals, our DFT code's and VASP's mean charges of an element differed by 0.01 e in the median, and by about 0.3 e at most, in perchlorates, where our DFT code's match a calculation with all the electrons."}, "notes": ["A Bader charge is not an oxidation state: in a salt it's usually smaller, and in an alloy it also counts how the atoms share the space.", "Our own script averages the atoms' charges, and gives any maximum of the density on a bond between two like atoms of a non-metal or metalloid to those atoms.", "Electrons between the atoms, as in an electride, count as an atom's unless the density has a maximum there.", "The values leave out spin–orbit coupling."], "structure": {"cell": {"a": 5.572, "c": 4.323}, "sites": [["Ba", "1a", 0, 0, 0], ["Pt", "2c", "1/3", "2/3", 0], ["Pt", "3g", 0.5, 0, 0.5]], "relaxed_in": "r²SCAN", "starting_structure": "a calculated one from the Materials Project"}, "values": {"mean_charges_e": {"Ba": 1.36, "Pt": -0.27}, "mean_basin_volumes_Å3": {"Ba": 22.2, "Pt": 18.8}}, "ground_state": {"method": "r²SCAN", "program": "our DFT code", "energy_above_hull_meV_per_atom": 0, "magnetic_order": "none"}, "run_times": {"this_property": ["Our DFT code, r²SCAN single point with Bader charges (6 atoms, 972 k-points): 12 s on 4 vCPUs (AMD EPYC)."]}}